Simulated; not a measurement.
{"formula": "Zn3Ga2Cr12Se24", "space_group": "I-4m2", "property": "Bader charges", "method": {"name": "r²SCAN, with Bader's analysis of the density", "program": "our DFT code", "known_error": "In our tests on over 100 crystals, our DFT code's and VASP's mean charges of an element differed by 0.01 e in the median, and by about 0.3 e at most, in perchlorates, where our DFT code's match a calculation with all the electrons."}, "notes": ["Sites are numbered by element in the order of the structure's list, and are given only where an element's atoms differ by 0.05 e or more.", "A Bader charge is not an oxidation state: in a salt it's usually smaller, and in an alloy it also counts how the atoms share the space.", "Our own script averages the atoms' charges, and gives any maximum of the density on a bond between two like atoms of a non-metal or metalloid to those atoms.", "The remaining notes are on the crystal's structure and ground state.", "r²SCAN can choose the wrong magnetic order, or give one to a crystal that really has none."], "caution": "The crystal's structure or ground state is in some doubt; see the notes after the results.", "values": {"mean_charges_e": {"Zn": 0.84, "Ga": 1.1, "Cr": 1.27, "Se": -0.83}, "charges_of_unlike_sites_e": {"Se1": -0.85, "Se2": -0.84, "Se3": -0.74, "Se4": -0.87, "Se5": -0.85, "Se6": -0.85}, "mean_basin_volumes_Å3": {"Zn": 15.0, "Ga": 15.3, "Cr": 10.7, "Se": 28.0}}, "structure": {"cell": {"a": 7.445, "c": 31.56}, "sites": [["Zn", "2a", 0, 0, 0], ["Zn", "4f", 0, 0.5, 0.0828], ["Ga", "4e", 0, 0, 0.331], ["Cr", "8i", 0.237, 0, 0.793], ["Cr", "8i", 0.2462, 0, 0.1266], ["Cr", "8i", 0.2497, 0, 0.4583], ["Se", "8i", 0.2311, 0, 0.5383], ["Se", "8i", 0.231, 0, 0.8724], ["Se", "8i", 0.2338, 0, 0.2053], ["Se", "8i", 0.2696, 0, 0.0452], ["Se", "8i", 0.2664, 0, 0.3771], ["Se", "8i", 0.2689, 0, 0.7117]], "relaxed_in": "r²SCAN", "starting_structure": "a calculated one from the Materials Project"}, "ground_state": {"method": "r²SCAN", "program": "our DFT code", "energy_above_hull_meV_per_atom": 1, "magnetic_order": "ferromagnetic"}, "notes_on_the_results": {"notes": ["The remaining notes are on the crystal's structure and ground state.", "Without a U, the gap in r²SCAN of a compound with moments on an open d shell can be several times too narrow."]}, "run_times": {"this_property": ["Our DFT code, r²SCAN single point with Bader charges (41 atoms, 64 k-points, spin-polarised): 4.0 min on 16 vCPUs (Intel Xeon)."]}}